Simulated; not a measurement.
{"formula": "NbCr2", "space_group": "Fd-3m", "property": "surface energy and work function", "of": {"face": "(1 0 0)", "terminations": ["2 Cr, with Nb at 0.86 Å beneath it as cut", "Nb, with 2 Cr at 0.86 Å beneath it as cut"]}, "method": {"name": "r²SCAN on a slab", "program": "dft", "known_error": "In our r²SCAN tests, work functions were 0.2 eV too low on average and up to 0.7 (37 faces of 16 crystals), and five elements' mean surface energies within 21% of measurement; compounds' are untested."}, "notes": ["The slab has no spin, so any moment that Cr would take up at the face is left out.", "The surface stress is rough: in our test on one face of a metal, it went from 0.8 to 1.9 N/m with the mesh and the thickness.", "The cut breaks 41.8 Nb–Cr (2.87 Å), 16.7 Cr–Cr (2.44 Å) and 8.4 Nb–Nb (2.99 Å) bonds per nm², for the two new faces together.", "The slab's two sides differ, so its energy and stress are their means, and any pair of numbers is in the order of the terminations.", "The slab is bare and stoichiometric. A learned potential (PET-OMat) chose its cut and starting positions, from which r²SCAN relaxed it, with its middle held. A reconstruction may have been missed, and no other thickness was tried.", "The remaining notes are on the crystal's structure and ground state.", "r²SCAN puts the magnetic metals Cr, Fe and Co too low in energy beside many of their compounds, so one that has been made can seem unstable, most of all where that element is among its competing phases."], "structure": {"origin_choice": 2, "cell": {"a": 6.914}, "sites": [["Nb", "8a", 0.125, 0.125, 0.125], ["Cr", "16d", 0.5, 0.5, 0.5]], "relaxed_in": "r²SCAN", "starting_structure": "a measured one from the Crystallography Open Database", "slab": {"atoms": 30, "thickness_A": 17.3, "surface_cell": {"a": 4.89, "b": 4.89, "gamma": 90.0}}}, "values": {"mean_surface_energy_J_per_m2": 3.37, "work_function_eV": [4.05, 3.9], "mean_tensile_surface_stress_averaged_over_directions_N_per_m": 3.4, "outer_atoms_move_out_from_slab_middle_A": [{"Cr": -0.09}, {"Nb": -0.24}]}, "ground_state": {"method": "r²SCAN", "program": "dft", "energy_above_hull_meV_per_atom": 151, "magnetic_order": "none"}, "notes_on_the_results": {"notes": ["Relaxing forms new Cr–Cr bonds of 1.83 Å in place of severed ones.", "Another cut of this face gives 3.35 J/m²."]}, "run_times": {"this_property": ["The learned potential PET-OMat, first guess at the structure, which DFT may not use (6 atoms): 11 s on 4 vCPUs (Intel Xeon).", "The learned potential PET-OMat, screening and relaxations of candidate slabs, 4 runs (at most 112 atoms): from 42 s (1 face) to 2.9 min (7 faces) on 16 vCPUs (AMD EPYC), summing to 5.7 min.", "r²SCAN relaxation in a fixed cell, 7 runs (cell with vacuum): from 1.8 min (24 atoms, 64 k-points, 6 steps) to 36 min (60 atoms, 24 k-points, 8 steps) on 16 vCPUs, summing to 96 min.", "r²SCAN single point, 10 runs: from 41 s (24 atoms, 144 k-points, cell with vacuum) to 8.2 min (60 atoms, 48 k-points, cell with vacuum) on 16 vCPUs, summing to 26 min.", "r²SCAN single point, 3 runs (6 atoms): from 59 s (2,736 k-points) to 3.5 min (2,592 k-points) on 4 vCPUs, summing to 5.7 min.", "Together these used 35 vCPU-hours.", "These runs were for 7 cuts of its faces together."]}}